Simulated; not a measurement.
{"formula": "Ga2VMoO6", "space_group": "C2/c", "property": "electric field gradients and quadrupole couplings", "method": {"name": "r²SCAN+U (U = 1 eV on V and 2.7 eV on Mo)", "program": "dft", "known_error": "In our tests on 74 crystals, none a known magnet or with a U, 83 quadrupole couplings lay typically 10% from the measured ones, but small ones can be far off, and in four salts with nearly degenerate d orbitals Fe's Mössbauer splittings were mostly 1.6 to 3 times too large."}, "notes": ["The gradients are for atoms at rest. Vzz is the tensor's principal value of largest size. A coupling is the size of eQVzz/h, for the isotope's tabulated quadrupole moment Q (Stone, IAEA, INDC(NDS)-0833, 2021). A site's number counts its element's sites in the structure's order.", "The remaining notes are on the crystal's structure and ground state.", "The gap in r²SCAN+U may be too narrow, but a U on Mo or W can also open a gap in a crystal that is really a metal.", "r²SCAN+U can choose the wrong magnetic order, or give one to a crystal that really has none."], "caution": "Some of these results are doubtful; see the notes after them.", "structure": {"cell": {"a": 10.838, "b": 8.887, "c": 5.553, "beta": 112.55}, "sites": [["Ga", "8f", 0.2086, 0.0864, 0.1925], ["V", "4e", 0, 0.4018, 0.25], ["Mo", "4e", 0, 0.7623, 0.25], ["O", "8f", 0.1074, 0.2574, 0.1627], ["O", "8f", 0.1066, 0.4184, 0.6642], ["O", "8f", 0.1497, 0.0679, 0.8332]], "relaxed_in": "r²SCAN+U (U = 1 eV on V and 2.7 eV on Mo)", "starting_structure": "a calculated one from the Alexandria database"}, "values": {"sites": {"Ga": {"Vzz_1e21_V_per_m2": 5.47, "asymmetry": 0.3, "isotope": "69Ga", "quadrupole_coupling_size_MHz": 22.6, "highest_NQR_line_MHz": 11.5}, "V": {"Vzz_1e21_V_per_m2": -6.09, "asymmetry": 0.06, "isotope": "51V", "quadrupole_coupling_size_MHz": 7.66, "highest_NQR_line_MHz": 1.64}, "Mo": {"Vzz_1e21_V_per_m2": 2.72, "asymmetry": 0.8, "isotope": "95Mo", "quadrupole_coupling_size_MHz": 1.45, "highest_NQR_line_MHz": 0.395}, "O1": {"Vzz_1e21_V_per_m2": 5.91, "asymmetry": 0.95, "isotope": "17O", "quadrupole_coupling_size_MHz": 3.66, "highest_NQR_line_MHz": 0.975}, "O2": {"Vzz_1e21_V_per_m2": 4.52, "asymmetry": 0.09, "isotope": "17O", "quadrupole_coupling_size_MHz": 2.8, "highest_NQR_line_MHz": 0.838}, "O3": {"Vzz_1e21_V_per_m2": -8.83, "asymmetry": 0.36, "isotope": "17O", "quadrupole_coupling_size_MHz": 5.46, "highest_NQR_line_MHz": 1.6}}}, "ground_state": {"method": "r²SCAN+U", "program": "dft", "energy_above_hull_meV_per_atom": 92, "magnetic_order": "antiferromagnetic", "kind_of_order_is_decided_in_this_method": false}, "notes_on_the_results": {"notes": ["By Löwdin's projections, Ga's p orbital along the axis of Vzz holds 0.40 electrons, and the two across it 0.44 each on average. These counts move charge from anions to cations, so they compare only between sites with like neighbours, and to about 0.03 electron. In our tests an imbalance of under 0.2 electron followed the gradient poorly.", "The gradients are those of the magnetic state, whose order, uneven filling of the orbitals or slight distortion can give a site a gradient or an asymmetry that the structure's symmetry forbids. Where it makes a site's atoms differ, the largest is given. Vzz runs from +5.53 to +5.91 at O1. An NQR line leaves out the hyperfine field of that order, which would split it.", "Where the asymmetry is near 1, Vzz's sign and axis say little.", "The remaining notes are on the crystal's structure and ground state.", "In its magnetic order, a distortion strains the crystal by up to 0.4% and shifts atoms by up to 0.03 Å, which is averaged out in the structure that is given.", "The electrons with a U may settle in several states, and this is the lowest that a search found in this cell."]}, "run_times": {"this_property": ["r²SCAN+U single point with electric field gradients (40 atoms, 96 k-points, spin-polarised): 1.8 min on 16 vCPUs (AMD EPYC).", "r²SCAN+U single point (40 atoms, 96 k-points, spin-polarised): 3.0 min on 16 vCPUs (AMD EPYC).", "Together these used 76 vCPU-minutes."]}}